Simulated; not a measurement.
{"formula": "Ca3NpN4", "space_group": "I4/mmm", "property": "orbital make-up of the electronic states", "method": {"name": "r²SCAN, with Löwdin's projections of the states", "program": "our DFT code", "known_error": "In our tests on 61 crystals, our DFT code and VASP agreed within 0.05 eV on a centre and 1 point on a share nine times in ten, but another choice of orbitals often changes a share by 10 to 60% of itself, and typically moves a centre by 0.1 eV, or by 0.3 for an early metal's d and 0.7 for a metal's p."}, "notes": ["Our DFT code projects the states on free atoms' orbitals, made orthogonal by Löwdin's method, and our own script averages over energy, so counts and shares are approximate.", "A shell's centre is the mean energy of the middle 80% of its filled states, over all its element's atoms, and its marks are the means around their 10% and 90% points. Its count includes its share of the bonds, so a formally empty shell has one too.", "What a shell has below the lowest energy that is counted, as in the 2s bands of N, O and F, is left out, so its count can be short.", "Energies are from the valence-band top, and states are counted down to −12 eV. A shell may have gaps between its marks, so its centre is a mean and needn't be a level. Weight in a distant band can pull a mark far out, and the centre too.", "In reality the 5f states of Np are much changed by spin–orbit coupling and by correlation, which are left out, so their figures are only a rough guide.", "The shares of the highest filled and the lowest empty state are means over any states that are degenerate with them. Those within 0.3 eV can differ, since a flatter band nearby can outweigh that state.", "The rest of the states lies in shells that aren't named, such as most elements' outer s, or in no orbital, as between the atoms. Most metals' empty p shells aren't projected on, so their neighbours' counts and shares take in part of that weight.", "The empty d shell of Ca is projected on for the shares, and not for the counts.", "The d shells of Ca and Np are wide enough to take in part of the neighbours' states, so their weight in the filled states can be too high.", "The remaining notes are on the crystal's structure and ground state.", "A partly filled 5f shell has several states in r²SCAN, and a calculation can end in one that is up to 0.1 eV per atom above the lowest, with another gap and another ranking of the magnetic orders. An order of the 5f electrons can distort a crystal far more here than it really does: in our tests it strained a cubic one by 3.5%.", "The ground state's moments on neptunium are the spins alone, without the orbital moments that spin–orbit coupling brings. The real moments on neptunium, and their order, may be quite different, or they may vanish.", "r²SCAN puts the filled 5f levels of neptunium too high and the empty ones too low, so the real gap may be much wider than r²SCAN's.", "With spin–orbit coupling a gap in r²SCAN is usually too narrow, so it needn't be nearer the real one than the gap without.", "r²SCAN can choose the wrong magnetic order, or give one to a crystal that really has none."], "structure": {"cell": {"a": 4.859, "c": 9.856}, "sites": [["Ca", "2a", 0, 0, 0], ["Ca", "4d", 0, 0.5, 0.25], ["Np", "2b", 0, 0, 0.5], ["N", "4c", 0, 0.5, 0], ["N", "4e", 0, 0, 0.3]], "relaxed_in": "r²SCAN", "starting_structure": "a calculated one, made by putting other elements into a structure from the Materials Project or the Crystallography Open Database and relaxing it with the learned potential PET-OMat"}, "values": {"filled_shells": {"Np 6d": {"electrons_per_atom": 2.1, "centre_eV": -2.47, "lower_mark_eV": -4.0, "upper_mark_eV": -1.2}, "Np 5f": {"electrons_per_atom": 3.9, "centre_eV": -0.94, "lower_mark_eV": -2.2, "upper_mark_eV": 0.0}, "N 2p": {"electrons_per_atom": 4.3, "centre_eV": -1.6, "lower_mark_eV": -2.9, "upper_mark_eV": -0.4}}, "shares_within_0.3_eV_of_the_valence_band_top_percent": {"Np 5f": 59, "N 2p": 30, "Ca 3d": 6, "the rest": 4}, "shares_within_0.3_eV_of_the_conduction_band_bottom_percent": {"Np 5f": 82, "N 2p": 8, "Ca 3d": 6, "Np 6d": 2, "the rest": 2}, "shares_of_the_highest_filled_state_percent": {"Np 5f": 98, "N 2p": 1}, "shares_of_the_lowest_empty_state_percent": {"Np 5f": 80, "Ca 3d": 8, "N 2p": 5, "Np 6d": 5, "the rest": 3}}, "ground_state": {"method": "r²SCAN", "program": "our DFT code", "energy_above_hull_meV_per_atom": 0, "magnetic_order": "antiferromagnetic"}, "notes_on_the_results": {"notes": ["The remaining notes are on the crystal's structure and ground state.", "The crystal's relaxation began in space group Fmm2 with 8 atoms in the primitive cell, and ended within 0.03 Å of the higher symmetry of space group I4/mmm."]}, "run_times": {"this_property": ["Our DFT code, r²SCAN single point with density of states, 2 runs (16 atoms, 100 k-points, 800-point k-mesh for the density of states, spin-polarised): 48 s each on 16 vCPUs (AMD EPYC).", "Of these, the runs added for the analysis of the shells (methods run: r²SCAN) used 13 vCPU-minutes.", "Of these, the runs added for the analysis of the band edges (methods run: r²SCAN) used 13 vCPU-minutes.", "A calculation may also rest on runs that weren't added for it."]}}